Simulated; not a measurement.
{"formula": "SrRuPdGe2", "space_group": "I-4m2", "property": "electric field gradients and quadrupole couplings", "method": {"name": "r²SCAN", "program": "our DFT code", "known_error": "In our tests on 74 crystals, 83 quadrupole couplings of various elements lay typically 10% from the measured ones, and within 25% four times in five, though small ones can be far off."}, "notes": ["The gradients are for atoms at rest. Vzz is the tensor's principal value of largest size. A coupling is the size of eQVzz/h, for the isotope's tabulated quadrupole moment Q (Stone, IAEA, INDC(NDS)-0833, 2021).", "The gradient at Pd is what is left of large parts that cancel. In our repeats of gradients over 0.3 × 10²¹ V/m² that passed our other checks, our DFT code's and VASP's sizes differed by over a quarter at 3 of 36 sites of Pd and 12 of 55 of Pt."], "caution": "Some of these results are doubtful; see the notes after them.", "structure": {"cell": {"a": 4.205, "c": 10.963}, "sites": [["Sr", "2a", 0, 0, 0], ["Ru", "2c", 0, 0.5, 0.25], ["Pd", "2d", 0, 0.5, 0.75], ["Ge", "4e", 0, 0, 0.3684]], "relaxed_in": "r²SCAN", "starting_structure": "a calculated one from the Alexandria database"}, "values": {"sites": {"Sr": {"Vzz_1e21_V_per_m2": -4.53, "asymmetry": 0.0, "isotope": "87Sr", "quadrupole_coupling_size_MHz": 33.4, "highest_NQR_line_MHz": 5.57}, "Ru": {"Vzz_1e21_V_per_m2": -3.12, "asymmetry": 0.0, "isotope": "101Ru", "quadrupole_coupling_size_MHz": 34.7, "highest_NQR_line_MHz": 10.4}, "Pd": {"Vzz_1e21_V_per_m2": 2.96, "asymmetry": 0.0, "isotope": "105Pd", "quadrupole_coupling_size_MHz": 47.2, "highest_NQR_line_MHz": 14.2}, "Ge": {"Vzz_1e21_V_per_m2": -7.09, "asymmetry": 0.66, "Vzz_axis": "at right angles to c", "isotope": "73Ge", "quadrupole_coupling_size_MHz": 33.6, "highest_NQR_line_MHz": 5.4}}}, "ground_state": {"method": "r²SCAN", "program": "our DFT code", "energy_above_hull_meV_per_atom": 0, "magnetic_order": "none"}, "notes_on_the_results": {"notes": ["By Löwdin's projections, Ge's p orbital along the axis of Vzz holds 0.99 electrons, and the two across it 0.93 each on average. These counts move charge from anions to cations, so they compare only between sites with like neighbours, and to about 0.03 electron. In our tests an imbalance of under 0.2 electron followed the gradient poorly.", "At Sr, Ru and Pd, a coarser mesh of k-points may change the gradient by up to a quarter, or by 0.04 × 10²¹ V/m² where it is small."]}, "run_times": {"this_property": ["Our DFT code, r²SCAN single point with electric field gradients, 2 runs (5 atoms): 24 s (1,944 k-points) and 42 s (4,000 k-points) on 4 vCPUs (AMD EPYC).", "Our DFT code, r²SCAN single point (5 atoms, 864 k-points): 19 s on 4 vCPUs (AMD EPYC).", "Together these used 5.7 vCPU-minutes."]}}